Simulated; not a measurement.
{"fragment": "CH3C(O)O", "formula": "C2H3O2", "face": "Ru(0001)", "about": "Part of a network of reactions for the thermal atomic layer deposition of Ru on itself. The slab was cut from the crystal at rev-vdW-DF2's lattice (a = 2.711, c = 4.276 Å), and is 6.4 Å thick, with its lowest 50% of atoms held. In rev-vdW-DF2's tests of this slab with Cl, CO and an adatom, a finer k-mesh than the energies' moved an energy of adsorption by up to 0.01 eV (0.5%), a wider cell (where the site was the same) by 0.01 eV (0.6%), and more held layers by 0.07 eV (3.3%), where the percentages are of those energies' mean size.", "method": "Plane-wave PAW DFT. rev-vdW-DF2 made the structures and vibrations, from starts that learned potentials proposed, and r²SCAN+rVV10, optB88-vdW and RPBE are single points on those structures. optB88-vdW is close kin to rev-vdW-DF2, so their agreement shows little, and RPBE has no dispersion, so it binds large fragments too weakly. A star marks what is adsorbed. Each fragment is alone in its cell on a clean face, where a film that grows is crowded and rough. Energies are electronic, with no zero-point energy unless they say so. The slab is Ru64, with its lowest 32 atoms held, in a cell of 1.02 nm² by 25 Å, with a dipole correction. Its k-mesh is 2×2 shifted for structures and 3×3 shifted for energies, which are extrapolated from a Gaussian smearing of 0.2 eV. Each energy had a search for lower electronic states. rev-vdW-DF2's also tested for a magnet, and the other methods have spin only where it found one. Free molecules and solids were relaxed in rev-vdW-DF2 too, in cells and meshes of their own, and each method has one cutoff for them and the slab. Atoms count as bonded within 1.22 times the sum of their covalent radii plus 0.1 Å, and hollows of different stacking aren't told apart. Wavenumbers are with the slab held still, so by the reduced mass the stretch of a bond to one of its atoms is too low, by up to about half where that atom is much the lighter.", "search": "The learned potential PET-MAD relaxed 56 starts, which were made by docking it at random sites. It then tried 32 changes to the lowest. Another learned potential relaxed 96 more starts. DFT relaxed 2 of the proposed structures.", "known_errors": ["Against 9 binding energies of H, O and small molecules on Ru, Rh and Ir, derived from measurements, the mean absolute error was 0.33 eV (29% of the mean size) in rev-vdW-DF2, 0.49 (43%) in r²SCAN+rVV10, 0.33 (29%) in optB88-vdW and 0.29 (25%) in RPBE. In rev-vdW-DF2, all of them were too strong. RPBE's error is mostly that of NH₃ and two alkanes, which it binds too weakly or not at all. In rev-vdW-DF2, 7 differences between them of over 0.2 eV (0.61 on average) were 25% off, and 100% had the right sign. So rev-vdW-DF2 missed our pass mark (0.2 eV and 25%, with differences under 50% off and 85% right in sign). Trends between faces are barely tested. No measured case had a halogen, a precursor or a large ligand, or was on Mo or a compound.", "A random 75 early fragments were searched again, about three times as hard and from another seed. In rev-vdW-DF2 that found a state over 0.1 eV lower (3% of a mean formation energy) in 6 of them, by at most 0.8 eV. The larger ones among them had had about 50 to 65 starts on PET-MAD, where later ones have 112."], "formation_energy_eV": {"reaction": "2 CH4(g) + 2 H2O(g) → CH3C(O)O* + 4.5 H2(g)", "rev-vdW-DF2": 0.95, "r²SCAN+rVV10": 1.04, "optB88-vdW": 0.81, "RPBE": 2.06, "range": "1.25 eV, 103% of their mean size (0.23 eV without RPBE)", "signs": "agree"}, "in_rev-vdW-DF2": {"bonded": "O to 1 Ru (×2)", "bonds_to_the_slab_Å": {"O6–Ru(s)": [2.09], "O7–Ru(s)": [2.09]}, "own_bonds_Å": {"C1–H2": 1.1, "C1–H3": 1.1, "C1–H4": 1.09, "C1–C5": 1.5, "C5–O6": 1.27, "C5–O7": 1.27}, "bader_charge_e": -0.56, "bader_charges_e": {"C1": 0.03, "H2": 0.04, "H3": 0.04, "H4": 0.04, "C5": 1.52, "O6": -1.12, "O7": -1.12}, "work_function_eV": {"clean": 5.3, "with_it": 4.67}, "d_band_centre_of_the_bonded_atoms_when_clean_eV": -1.46, "largest_move_of_a_slab_atom_Å": 0.06, "wavenumbers_cm-1": "36 57 106 113 134 222 280 532 579 650 928 1006 1019 1338 1374 1398 1429 1460 2962 3032 3073", "structure_Å": "C1 0.00 0.00 4.20; H2 0.89 0.49 4.61; H3 0.04 -1.06 4.49; H4 -0.92 0.44 4.61; C5 0.00 0.08 2.70; O6 1.13 0.11 2.11; O7 -1.13 0.09 2.11; Ru(s) 1.35 0.10 0.03; Ru(s) -1.35 0.10 0.03"}, "run_times": ["a search for a fragment's poses with the learned potential PET-MAD (71 atoms): 188 s on 16 vCPUs (AMD EPYC).", "relaxations with a learned potential, and not DFT (71 atoms): 20 s on one shared H100.", "rev-vdW-DF2 relaxation of a slab, 3 runs (64 to 71 atoms): 29 to 243 s each on 16 vCPUs (AMD EPYC).", "rev-vdW-DF2 single point on a slab, with a search for lower electronic states, 3 runs (64 to 71 atoms): 18 to 327 s each on 16 vCPUs (AMD EPYC).", "r²SCAN+rVV10 single point on a slab, with a search for lower electronic states, 2 runs (64 to 71 atoms): 115 to 156 s each on 16 vCPUs (AMD EPYC).", "optB88-vdW single point on a slab, with a search for lower electronic states, 2 runs (64 to 71 atoms): 35 to 47 s each on 16 vCPUs (AMD EPYC).", "RPBE single point on a slab, with a search for lower electronic states, 2 runs (64 to 71 atoms): 31 to 51 s each on 16 vCPUs (AMD EPYC).", "rev-vdW-DF2 force constants of an adsorbate by finite differences in the DFT code, 2 runs (71 atoms): 258 to 317 s each on 16 vCPUs (AMD EPYC)."]}